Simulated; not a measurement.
{"formula": "CrTa2F12", "space_group": "P-1", "property": "magnetocrystalline anisotropy and orbital moments", "method": {"name": "r²SCAN with spin–orbit coupling, in the projected form, by second variation", "program": "dft", "known_error": "Our tests hardly cover such a crystal, and so don't give its error. r²SCAN has no unique form for spins that can tilt. On 60 random magnets with small cells, in the DFT code but with older PAW data and coarser k-meshes, the spin–orbit part in its multicollinear form, which we trust less, differed from the projected form's by a median of 21%, and had the other sign for 6. In the projected form, second variation came within 10% of self-consistent runs for 56 of the 58 of those that had both."}, "notes": ["These values belong to the calculated collinear order, which may well not be the real one, and another order would have others.", "The anisotropy field is 2K/M, the magnetic hardness is √(K/μ₀M²), and the bound on the energy product is for a coercivity as large as that field.", "With so heavy an element, second variation can be a third off a self-consistent result.", "None of the insulators with first-row d³ or high-spin d⁵ ions that we set against measurement had a measured anisotropy over 0.3 meV per magnetic atom. Where the calculated one was larger, PBE and r²SCAN have differed by as much as a factor of two or three.", "The anisotropy is for 0 K, and includes the dipolar energy. We haven't tested the orbital moments against measurements.", "The remaining notes are on the crystal's structure and ground state.", "In our tests on five chlorides and bromides, the gap in r²SCAN with a U was up to 1.5 eV too narrow. We have tested no fluoride, whose gap may be several eV too narrow.", "r²SCAN+U+rVV10 can choose the wrong magnetic order, or give one to a crystal that really has none."], "caution": "Some of these results are doubtful; see the notes after them.", "structure": {"cell": {"a": 4.976, "b": 5.408, "c": 8.774, "alpha": 75.84, "beta": 87.84, "gamma": 63.07}, "sites": [["Cr", "1a", 0, 0, 0], ["Ta", "2i", 0.2239, 0.5175, 0.7232], ["F", "2i", 0.1891, 0.2595, 0.9237], ["F", "2i", 0.191, 0.2542, 0.2793], ["F", "2i", 0.1922, 0.2688, 0.6215], ["F", "2i", 0.2532, 0.7405, 0.8675], ["F", "2i", 0.2884, 0.746, 0.5475], ["F", "2i", 0.3514, 0.7116, 0.2144]], "relaxed_in": "r²SCAN+U+rVV10 (U = 1 eV on Cr)", "starting_structure": "a guess, made by putting other elements into another crystal's structure, and relaxing or resizing it with learned potentials"}, "values": {"anisotropy_constant_MJ_per_m3": 0.47, "anisotropy_energy_meV_per_magnetic_atom": 0.6, "easy_axis": "[1 −0.63 0.43]", "hard_axis": "[−0.09 1 0.10]", "direction_is_clear_of_the_known_error": null, "anisotropy_field_T": 5.2, "magnetic_hardness_parameter": 3.36, "bound_on_the_energy_product_kJ_per_m3": 10, "spin_magnetisation_T": 0.23, "orbital_moments_μB": {"spins along [1 −0.63 0.43]": {"Cr": -0.039}, "spins along [1 0.07 −0.64]": {"Cr": -0.011}}}, "ground_state": {"method": "r²SCAN+U+rVV10", "program": "dft", "energy_above_hull_meV_per_atom": 0, "magnetic_order": "ferromagnetic", "kind_of_order_is_decided_in_this_method": false}, "notes_on_the_results": {"notes": ["These values may be far off, even in sign, since it is an insulator whose Cr has 4 of one spin's d orbitals, and none of the other's, over 80% full.", "Spin–orbit coupling is added to the collinear state by second variation. In r²SCAN the spin moments within atomic spheres are Cr 3.14 μB. This calculation leaves out the U, so its moments and gap differ from the ground state's. Without spin–orbit coupling, and on a rough k-mesh, the gap is about 1.4 eV.", "The easiest direction comes out as [1 −0.63 0.43]. Spins along [1 0.07 −0.64] cost 0.60 meV per magnetic atom more, and along [−0.09 1 0.10], the hardest, 0.65. The barrier between the first two is K = 0.47 MJ/m³.", "In meV per magnetic atom, the energy along [1 0.07 −0.64] less that along [1 −0.63 0.43] is made of +0.60 from spin–orbit coupling in second variation and +0.00 from the dipolar fields between the atoms (without a sample's shape). Half the change in each element's spin–orbit energy is Cr +0.53, Ta +0.09, F −0.01. That splits what two elements cause together equally between them, and would add up to the first part if second order were exact.", "Orbital moments are means over a site's atoms, projected on orthogonalised (Löwdin) atomic orbitals, in second variation, and positive where parallel to the atom's spin.", "The dipolar part is summed over the spin density of the run without spin–orbit coupling. It leaves out each atom's field on itself, taking an atom to be all the points that lie nearest to it. With touching spheres as the atoms, it would be +0.02 meV per magnetic atom, in place of +0.00.", "In its projected form, r²SCAN sees the spin density only along the direction that is being tested, so a tilt of the spins away from that direction has no exchange field.", "The finest k-mesh has 480 points, with a smearing of 0.05 eV. The directions are compared by their free energies at that smearing. The PAW data and the cutoff, of 627 eV, are the defaults of the DFT code.", "The remaining notes are on the crystal's structure and ground state.", "The lowest calculated mixture of competing phases rests on the fitted energy of Cr, with which that metal's compounds are usually off by 0.1 eV for each of its atoms, and seldom by over 0.3. Alloys and other metal-rich compounds of Cr are left out in r²SCAN+U+rVV10, and one of them might lower the mixture.", "The magnetic order is undecided, since the lowest states are too close to rank with confidence."]}, "run_times": {"this_property": ["r²SCAN single point (15 atoms, 60 k-points, spin-polarised): 51 s on 4 vCPUs (Intel Xeon).", "NumPy and SciPy, dipolar sum over the spin density: 17 s on 4 vCPUs (Intel Xeon).", "r²SCAN single point with force-theorem magnetic anisotropy, continued from the converged state, 2 runs (15 atoms, 60 k-points, spin-polarised): 2.4 min and 7.0 min (480-point k-mesh for the non-self-consistent bands) on 4 vCPUs (Intel Xeon).", "Together these used 42 vCPU-minutes."]}}